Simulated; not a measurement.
{"series": "dissociative adsorption, as the face changes (reaction: Si₂H₆(g) → SiH₃* + SiH₃*; crystal: AlAs; cover of the other sites: none)", "what_changes": "the face", "about": "These values are gathered from the members' own records, and the series may have further members that aren't given here. A pair of members is compared in the methods that have both. The methods disagree on it if two put it in opposite orders, each by more than any stated margin, and it's otherwise too close to tell if one is within that margin. Signs are counted likewise. A percentage is null where the mean size is within the margin. Agreement between methods doesn't show that they're right.", "quantities": [{"quantity": "the barrier from the lowest earlier minimum on the surface to the saddle, in eV", "methods_and_checks": ["Plane-wave PAW DFT on slabs in VASP 6.6.1, with no zero-point terms. A learned potential proposed the structures, r²SCAN+rVV10 converged them, and any other method is a single point on those. This sort of step missed our check against measurements. Against 3 measured activation energies of hydrides' and HCl's sticking on Si(001) and Ge(001), with zero-point terms added and the lowest of our mechanisms for each, r²SCAN+rVV10 was off by 0.33 eV on average (98% of their mean size), and too low in each. On the same structures the error was 0.26 eV (77%) in HSE06-D3(BJ), 0.21 eV (62%) in rev-vdW-DF2, 0.19 eV (57%) in RPBE. An apparent activation energy of sticking is only a rough measure of the saddle's energy from the gas. These checks, and any counts of repeated searches, are from calculations in our DFT code, another code. On our DFT code's structures for 81 cases, VASP's barriers and energies differed from that code's by a mean 0.016 eV in r²SCAN+rVV10 (1.4% of their mean size), by 0.009 eV or less in HSE06-D3(BJ) and RPBE (under 1%), and by 0.031 eV in rev-vdW-DF2 (3%). In the 38 quickest of 64 cases that were repeated whole, r²SCAN+rVV10's values differed by a median 0.013 eV (1%). But three of those searches ended with another path or site, and had values up to fourfold, or 1.5 eV, apart. RPBE has no dispersion term, so can put a state that dispersion binds, as it does a large adsorbed molecule, far too high. The methods' agreement is therefore also counted without it."], "members": [{"member": "(001)-c(4×4)β, at the two atoms of one dimer (bare As and bare As)", "note": "Its own record lists a doubt. ", "r²SCAN+rVV10": 1.78, "HSE06-D3(BJ)": 1.81, "rev-vdW-DF2": 1.69, "RPBE": 1.7}, {"member": "(110), at two bonded surface atoms (bare Al and bare As)", "r²SCAN+rVV10": 1.37, "HSE06-D3(BJ)": 1.35, "rev-vdW-DF2": 1.29, "RPBE": 1.18}], "agreement": {"margin": 0.03, "all methods but RPBE": {"on_each_member's_sign": {"agree": 2, "disagree": 0}, "on_each_pair's_order": {"agree": 1, "disagree": 0}}, "all methods": {"on_each_member's_sign": {"agree": 2, "disagree": 0}, "on_each_pair's_order": {"agree": 1, "disagree": 0}}, "HSE06-D3(BJ) against r²SCAN+rVV10": {"on_each_member's_sign": {"agree": 2, "disagree": 0}, "on_each_pair's_order": {"agree": 1, "disagree": 0}, "mean_difference": 0.005, "mean_absolute_difference_as_percent_of_the_mean_size": 1.6, "mean_absolute_difference_in_changes_between_members_as_percent_of_their_mean_size": 12.2}, "rev-vdW-DF2 against r²SCAN+rVV10": {"on_each_member's_sign": {"agree": 2, "disagree": 0}, "on_each_pair's_order": {"agree": 1, "disagree": 0}, "mean_difference": -0.085, "mean_absolute_difference_as_percent_of_the_mean_size": 5.4, "mean_absolute_difference_in_changes_between_members_as_percent_of_their_mean_size": 2.4}, "RPBE against r²SCAN+rVV10": {"on_each_member's_sign": {"agree": 2, "disagree": 0}, "on_each_pair's_order": {"agree": 1, "disagree": 0}, "mean_difference": -0.135, "mean_absolute_difference_as_percent_of_the_mean_size": 8.6, "mean_absolute_difference_in_changes_between_members_as_percent_of_their_mean_size": 26.8}}}, {"quantity": "the largest rise on the whole way from the reactants to the products, any desorption included, in eV", "methods_and_checks": ["Plane-wave PAW DFT on slabs in VASP 6.6.1, with no zero-point terms. A learned potential proposed the structures, r²SCAN+rVV10 converged them, and any other method is a single point on those. This sort of step missed our check against measurements. Against 3 measured activation energies of hydrides' and HCl's sticking on Si(001) and Ge(001), with zero-point terms added and the lowest of our mechanisms for each, r²SCAN+rVV10 was off by 0.33 eV on average (98% of their mean size), and too low in each. On the same structures the error was 0.26 eV (77%) in HSE06-D3(BJ), 0.21 eV (62%) in rev-vdW-DF2, 0.19 eV (57%) in RPBE. An apparent activation energy of sticking is only a rough measure of the saddle's energy from the gas. These checks, and any counts of repeated searches, are from calculations in our DFT code, another code. On our DFT code's structures for 81 cases, VASP's barriers and energies differed from that code's by a mean 0.016 eV in r²SCAN+rVV10 (1.4% of their mean size), by 0.009 eV or less in HSE06-D3(BJ) and RPBE (under 1%), and by 0.031 eV in rev-vdW-DF2 (3%). In the 38 quickest of 64 cases that were repeated whole, r²SCAN+rVV10's values differed by a median 0.013 eV (1%). But three of those searches ended with another path or site, and had values up to fourfold, or 1.5 eV, apart. RPBE has no dispersion term, so can put a state that dispersion binds, as it does a large adsorbed molecule, far too high. The methods' agreement is therefore also counted without it."], "members": [{"member": "(001)-c(4×4)β, at the two atoms of one dimer (bare As and bare As)", "note": "Its own record lists a doubt. ", "r²SCAN+rVV10": 1.78, "HSE06-D3(BJ)": 1.81, "rev-vdW-DF2": 1.69, "RPBE": 2.04}, {"member": "(110), at two bonded surface atoms (bare Al and bare As)", "r²SCAN+rVV10": 1.37, "HSE06-D3(BJ)": 1.35, "rev-vdW-DF2": 1.29, "RPBE": 1.28}], "agreement": {"margin": 0.03, "all methods but RPBE": {"on_each_member's_sign": {"agree": 2, "disagree": 0}, "on_each_pair's_order": {"agree": 1, "disagree": 0}}, "all methods": {"on_each_member's_sign": {"agree": 2, "disagree": 0}, "on_each_pair's_order": {"agree": 1, "disagree": 0}}, "HSE06-D3(BJ) against r²SCAN+rVV10": {"on_each_member's_sign": {"agree": 2, "disagree": 0}, "on_each_pair's_order": {"agree": 1, "disagree": 0}, "mean_difference": 0.005, "mean_absolute_difference_as_percent_of_the_mean_size": 1.6, "mean_absolute_difference_in_changes_between_members_as_percent_of_their_mean_size": 12.2}, "rev-vdW-DF2 against r²SCAN+rVV10": {"on_each_member's_sign": {"agree": 2, "disagree": 0}, "on_each_pair's_order": {"agree": 1, "disagree": 0}, "mean_difference": -0.085, "mean_absolute_difference_as_percent_of_the_mean_size": 5.4, "mean_absolute_difference_in_changes_between_members_as_percent_of_their_mean_size": 2.4}, "RPBE against r²SCAN+rVV10": {"on_each_member's_sign": {"agree": 2, "disagree": 0}, "on_each_pair's_order": {"agree": 1, "disagree": 0}, "mean_difference": 0.085, "mean_absolute_difference_as_percent_of_the_mean_size": 11.1, "mean_absolute_difference_in_changes_between_members_as_percent_of_their_mean_size": 85.4}}}, {"quantity": "the saddle's energy from the gas, in eV", "methods_and_checks": ["Plane-wave PAW DFT on slabs in VASP 6.6.1, with no zero-point terms. A learned potential proposed the structures, r²SCAN+rVV10 converged them, and any other method is a single point on those. This sort of step missed our check against measurements. Against 3 measured activation energies of hydrides' and HCl's sticking on Si(001) and Ge(001), with zero-point terms added and the lowest of our mechanisms for each, r²SCAN+rVV10 was off by 0.33 eV on average (98% of their mean size), and too low in each. On the same structures the error was 0.26 eV (77%) in HSE06-D3(BJ), 0.21 eV (62%) in rev-vdW-DF2, 0.19 eV (57%) in RPBE. An apparent activation energy of sticking is only a rough measure of the saddle's energy from the gas. These checks, and any counts of repeated searches, are from calculations in our DFT code, another code. On our DFT code's structures for 81 cases, VASP's barriers and energies differed from that code's by a mean 0.016 eV in r²SCAN+rVV10 (1.4% of their mean size), by 0.009 eV or less in HSE06-D3(BJ) and RPBE (under 1%), and by 0.031 eV in rev-vdW-DF2 (3%). In the 38 quickest of 64 cases that were repeated whole, r²SCAN+rVV10's values differed by a median 0.013 eV (1%). But three of those searches ended with another path or site, and had values up to fourfold, or 1.5 eV, apart. RPBE has no dispersion term, so can put a state that dispersion binds, as it does a large adsorbed molecule, far too high. The methods' agreement is therefore also counted without it."], "members": [{"member": "(001)-c(4×4)β, at the two atoms of one dimer (bare As and bare As)", "note": "Its own record lists a doubt. ", "r²SCAN+rVV10": 1.43, "HSE06-D3(BJ)": 1.24, "rev-vdW-DF2": 1.34, "RPBE": 2.04}, {"member": "(110), at two bonded surface atoms (bare Al and bare As)", "r²SCAN+rVV10": 0.59, "HSE06-D3(BJ)": 0.35, "rev-vdW-DF2": 0.57, "RPBE": 1.28}], "agreement": {"margin": 0.03, "all methods but RPBE": {"on_each_member's_sign": {"agree": 2, "disagree": 0}, "on_each_pair's_order": {"agree": 1, "disagree": 0}}, "all methods": {"on_each_member's_sign": {"agree": 2, "disagree": 0}, "on_each_pair's_order": {"agree": 1, "disagree": 0}}, "HSE06-D3(BJ) against r²SCAN+rVV10": {"on_each_member's_sign": {"agree": 2, "disagree": 0}, "on_each_pair's_order": {"agree": 1, "disagree": 0}, "mean_difference": -0.215, "mean_absolute_difference_as_percent_of_the_mean_size": 21.3, "mean_absolute_difference_in_changes_between_members_as_percent_of_their_mean_size": 6.0}, "rev-vdW-DF2 against r²SCAN+rVV10": {"on_each_member's_sign": {"agree": 2, "disagree": 0}, "on_each_pair's_order": {"agree": 1, "disagree": 0}, "mean_difference": -0.055, "mean_absolute_difference_as_percent_of_the_mean_size": 5.4, "mean_absolute_difference_in_changes_between_members_as_percent_of_their_mean_size": 8.3}, "RPBE against r²SCAN+rVV10": {"on_each_member's_sign": {"agree": 2, "disagree": 0}, "on_each_pair's_order": {"agree": 1, "disagree": 0}, "mean_difference": 0.65, "mean_absolute_difference_as_percent_of_the_mean_size": 64.4, "mean_absolute_difference_in_changes_between_members_as_percent_of_their_mean_size": 9.5}}}, {"quantity": "the adsorption energy, in eV", "methods_and_checks": ["Plane-wave PAW DFT on slabs in VASP 6.6.1, with no zero-point terms. A learned potential proposed the structures, r²SCAN+rVV10 converged them, and any other method is a single point on those. This sort of step missed our check against measurements. Against 3 measured activation energies of hydrides' and HCl's sticking on Si(001) and Ge(001), with zero-point terms added and the lowest of our mechanisms for each, r²SCAN+rVV10 was off by 0.33 eV on average (98% of their mean size), and too low in each. On the same structures the error was 0.26 eV (77%) in HSE06-D3(BJ), 0.21 eV (62%) in rev-vdW-DF2, 0.19 eV (57%) in RPBE. An apparent activation energy of sticking is only a rough measure of the saddle's energy from the gas. These checks, and any counts of repeated searches, are from calculations in our DFT code, another code. On our DFT code's structures for 81 cases, VASP's barriers and energies differed from that code's by a mean 0.016 eV in r²SCAN+rVV10 (1.4% of their mean size), by 0.009 eV or less in HSE06-D3(BJ) and RPBE (under 1%), and by 0.031 eV in rev-vdW-DF2 (3%). In the 38 quickest of 64 cases that were repeated whole, r²SCAN+rVV10's values differed by a median 0.013 eV (1%). But three of those searches ended with another path or site, and had values up to fourfold, or 1.5 eV, apart. RPBE has no dispersion term, so can put a state that dispersion binds, as it does a large adsorbed molecule, far too high. The methods' agreement is therefore also counted without it."], "members": [{"member": "(001)-c(4×4)β, at the two atoms of one dimer (bare As and bare As)", "note": "Its own record lists a doubt. ", "r²SCAN+rVV10": -0.35, "HSE06-D3(BJ)": -0.57, "rev-vdW-DF2": -0.34, "RPBE": 0.34}, {"member": "(110), at two bonded surface atoms (bare Al and bare As)", "r²SCAN+rVV10": -0.78, "HSE06-D3(BJ)": -1.0, "rev-vdW-DF2": -0.72, "RPBE": 0.09}], "agreement": {"margin": 0.03, "all methods but RPBE": {"on_each_member's_sign": {"agree": 2, "disagree": 0}, "on_each_pair's_order": {"agree": 1, "disagree": 0}}, "all methods": {"on_each_member's_sign": {"agree": 0, "disagree": 2}, "on_each_pair's_order": {"agree": 1, "disagree": 0}}, "HSE06-D3(BJ) against r²SCAN+rVV10": {"on_each_member's_sign": {"agree": 2, "disagree": 0}, "on_each_pair's_order": {"agree": 1, "disagree": 0}, "mean_difference": -0.22, "mean_absolute_difference_as_percent_of_the_mean_size": 38.9, "mean_absolute_difference_in_changes_between_members_as_percent_of_their_mean_size": 0.0}, "rev-vdW-DF2 against r²SCAN+rVV10": {"on_each_member's_sign": {"agree": 2, "disagree": 0}, "on_each_pair's_order": {"agree": 1, "disagree": 0}, "mean_difference": 0.035, "mean_absolute_difference_as_percent_of_the_mean_size": 6.2, "mean_absolute_difference_in_changes_between_members_as_percent_of_their_mean_size": 11.6}, "RPBE against r²SCAN+rVV10": {"on_each_member's_sign": {"agree": 0, "disagree": 2}, "on_each_pair's_order": {"agree": 1, "disagree": 0}, "mean_difference": 0.78, "mean_absolute_difference_as_percent_of_the_mean_size": 138.1, "mean_absolute_difference_in_changes_between_members_as_percent_of_their_mean_size": 41.9}}}, {"quantity": "the reaction energy, in eV", "methods_and_checks": ["Plane-wave PAW DFT on slabs in VASP 6.6.1, with no zero-point terms. A learned potential proposed the structures, r²SCAN+rVV10 converged them, and any other method is a single point on those. This sort of step missed our check against measurements. Against 3 measured activation energies of hydrides' and HCl's sticking on Si(001) and Ge(001), with zero-point terms added and the lowest of our mechanisms for each, r²SCAN+rVV10 was off by 0.33 eV on average (98% of their mean size), and too low in each. On the same structures the error was 0.26 eV (77%) in HSE06-D3(BJ), 0.21 eV (62%) in rev-vdW-DF2, 0.19 eV (57%) in RPBE. An apparent activation energy of sticking is only a rough measure of the saddle's energy from the gas. These checks, and any counts of repeated searches, are from calculations in our DFT code, another code. On our DFT code's structures for 81 cases, VASP's barriers and energies differed from that code's by a mean 0.016 eV in r²SCAN+rVV10 (1.4% of their mean size), by 0.009 eV or less in HSE06-D3(BJ) and RPBE (under 1%), and by 0.031 eV in rev-vdW-DF2 (3%). In the 38 quickest of 64 cases that were repeated whole, r²SCAN+rVV10's values differed by a median 0.013 eV (1%). But three of those searches ended with another path or site, and had values up to fourfold, or 1.5 eV, apart. RPBE has no dispersion term, so can put a state that dispersion binds, as it does a large adsorbed molecule, far too high. The methods' agreement is therefore also counted without it."], "members": [{"member": "(001)-c(4×4)β, at the two atoms of one dimer (bare As and bare As)", "note": "Its own record lists a doubt. ", "r²SCAN+rVV10": -0.51, "HSE06-D3(BJ)": -0.84, "rev-vdW-DF2": -0.41, "RPBE": 0.41}, {"member": "(110), at two bonded surface atoms (bare Al and bare As)", "r²SCAN+rVV10": -0.98, "HSE06-D3(BJ)": -1.27, "rev-vdW-DF2": -0.93, "RPBE": -0.12}], "agreement": {"margin": 0.03, "all methods but RPBE": {"on_each_member's_sign": {"agree": 2, "disagree": 0}, "on_each_pair's_order": {"agree": 1, "disagree": 0}}, "all methods": {"on_each_member's_sign": {"agree": 1, "disagree": 1}, "on_each_pair's_order": {"agree": 1, "disagree": 0}}, "HSE06-D3(BJ) against r²SCAN+rVV10": {"on_each_member's_sign": {"agree": 2, "disagree": 0}, "on_each_pair's_order": {"agree": 1, "disagree": 0}, "mean_difference": -0.31, "mean_absolute_difference_as_percent_of_the_mean_size": 41.6, "mean_absolute_difference_in_changes_between_members_as_percent_of_their_mean_size": 8.5}, "rev-vdW-DF2 against r²SCAN+rVV10": {"on_each_member's_sign": {"agree": 2, "disagree": 0}, "on_each_pair's_order": {"agree": 1, "disagree": 0}, "mean_difference": 0.075, "mean_absolute_difference_as_percent_of_the_mean_size": 10.1, "mean_absolute_difference_in_changes_between_members_as_percent_of_their_mean_size": 10.6}, "RPBE against r²SCAN+rVV10": {"on_each_member's_sign": {"agree": 1, "disagree": 1}, "on_each_pair's_order": {"agree": 1, "disagree": 0}, "mean_difference": 0.89, "mean_absolute_difference_as_percent_of_the_mean_size": 119.5, "mean_absolute_difference_in_changes_between_members_as_percent_of_their_mean_size": 12.8}}}]}